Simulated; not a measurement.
{"film": "amorphous Al₂SiO₅", "gas": "NH₃", "bond": "Al–O", "reaction": "Al–O + NH₃ → Al–NH₂ + H–O", "method": "Plane-wave PAW DFT in VASP 6.6.1, at Γ, in fixed periodic cells with one molecule and no spin. The learned potential PET-MAD, with D3(BJ), proposed paths from each bond's roomiest sides, chose the bonds that DFT repeats, and chose the optimiser's steps. r²SCAN+rVV10 converged every minimum and saddle on its own forces at 400 eV, and relaxed down both sides of each saddle. Vibrations, and the energies that an outcome or a doubt quotes, are also at those settings. The other energies are single points at those structures, at 600 eV and with harder PAW datasets for most non-metals, in r²SCAN+rVV10, r²SCAN, rev-vdW-DF2 and PBE0-D3(BJ), of which the last three may prefer other structures. The top and the products were also tried as a triplet and with opposed spins, in r²SCAN+rVV10.", "cells": "The film is modelled by 6 periodic cells, with no surface, which were chosen from 8 for a low energy, a wide gap and few dangling bonds. First the learned potential PET-MAD-S 1.6 quenched them from the melt at a median of about 70 K/ps, with springs to keep hot anions from pairing. r²SCAN, in an earlier build of our DFT code, then aged each by keeping whichever of over 100 local disturbances lowered it, and r²SCAN+rVV10 relaxed it to zero stress. This record uses 3 of them, with their atoms relaxed again in VASP.", "atoms_in_a_cell": {"Al": 28, "O": 70, "Si": 14}, "check_against_measurements": "These reactions missed our check against the literature, which is thin, and covers only H₂O and H₂ at Si–O, Ge–O, Si–Si and Si–N. With zero-point energies, r²SCAN+rVV10's lowest energies of reaction were 0.5 to 1.6 eV under four measured enthalpies, in silica, a sodium silicate and amorphous silicon, with one sign right. That mean error of 1.1 eV, or 530% of their size, misses both our first mark of 35% and the looser 0.3 eV that replaced it. Looking afterwards, we found each measured value between our lowest and typical ones, so these quickly made cells' most strained bonds are probably weaker than those that such measurements see. Only two of three measured orders were right, as H₂ came out harder to free from silicon than from its nitride. Two barriers met their mark of 25% on average, which says little: H₂'s release from silicon was 36% too high, and SiO₂'s typical barrier for H₂O matched a value that a model only extrapolates from the growth of cracks.", "known_errors": "In 14 such reactions of small molecules, all four functionals put the top too low against CCSD(T), by 0.16 to 0.23 eV on average (12 to 18%). So their agreement doesn't bound the error, and a rate may be 10³ to 10⁴ times too high at 25 °C, though tunnelling would raise the true one. Their energies of reaction were 0.03 to 0.05 eV off (4 to 8%). At 26 bonds in films, none of them a sulphide or selenide, our second DFT code agreed in r²SCAN+rVV10 to about 0.01 eV (1 to 2%). So did a 2×2×2 mesh, but for In₂O₃ and silicon's Si–Si, where it was 0.05 to 0.08 eV higher (3 to 13%). The search can miss the molecule's lowest pose near a bond, which leaves a barrier too low. The rest is by the learned potential. In a cell twice as wide, tops moved by 0.05 eV on average (3%) and products by 0.08 eV (13%), mostly down. The choice of random bonds leaves a typical value unsure by about 0.2 eV (11% of a top, and 27% of an energy of reaction), and a lowest value depends on these cells' few most strained bonds. The search is less sure in a film with a metal. In three of six such cases, twice the effort found a top or products 0.3 to 0.4 eV lower (about half the lowest values' mean size). It moved medians by up to 0.4 eV (45% of their mean size) for H₂O, and by up to 1.9 eV (160%) for HBr in Al₂O₃, so a large molecule's typical values in a dense film mean little.", "definitions": "The molecule H–Y splits across one of the film's bonds M–X, to give M–Y and X–H. Here M is Al, X is O, and Y is the molecule's N. At a metal, Y usually ends among several cations, of which M is only one and needn't be the nearest, so a film's different bonds can give much the same products. Energies over the free gas include the strain of making room in a cell of fixed volume, which a surface would spare, and which can outweigh the bonds' own energies in a dense film or for a large molecule. The molecule reacts alone, inside the film. A second molecule, a surface, a charge or a radical can lower the barrier greatly. Other reactions, as where H goes to an atom that isn't bonded to M, weren't searched, and may be easier or end lower. These products too may lie lower once they have moved further apart. The top is the path's highest saddle, and the barrier counts from the lowest minimum found before it, which is usually the intact molecule near the bond or bound to M. Its way through the film to that minimum isn't included, and may be the slower step. The potential also proposed other forms of the molecule and of the products near the path's two ends, and the ways between those and the path weren't followed. The energy of reaction is that of the products' lowest form found. Where the film relaxed lower once the gas was taken away, energies count from that. Rates are for one bond, by harmonic transition-state theory, with no tunnelling or back reaction. Only the molecule, M, X and X's own H vibrate, none more softly than 60 cm⁻¹. A prefactor goes with the barrier as given, and so holds the zero-point term. The rate at 1 bar is the rate once there times the chance that a molecule is there, in equilibrium with an ideal gas, and free energies have each gas at 1 bar. The film needn't last at these temperatures.", "search": "The cells have 378 such bonds. The potential searched 24 at random, and 24 more whose tops or products were their cell's lowest in a quicker look at the rest. At the random ones it found a saddle at 21, the molecule splitting at another bond first at 2 and products that didn't last at 1. Those counts aren't DFT's.", "summary_eV": {"the lowest top over the free gas": {"r²SCAN+rVV10": -0.39, "r²SCAN": -0.12, "rev-vdW-DF2": -0.28, "PBE0-D3(BJ)": -0.44, "note": "M and X stay bonded."}, "the barrier at the bond with the lowest top": {"r²SCAN+rVV10": 1.41, "r²SCAN": 1.41, "rev-vdW-DF2": 1.4, "PBE0-D3(BJ)": 1.36, "note": "M and X stay bonded."}, "the lowest energy of reaction": {"r²SCAN+rVV10": -1.21, "r²SCAN": -0.94, "rev-vdW-DF2": -1.05, "PBE0-D3(BJ)": -1.28, "note": "M and X stay bonded."}, "a typical top over the free gas": {"r²SCAN+rVV10": 2.78, "r²SCAN": 3.09, "rev-vdW-DF2": 2.8, "PBE0-D3(BJ)": 2.76, "note": "It's over 2 bonds. M and X stay bonded at 1 of them."}, "a typical barrier": {"note": "None is given at a metal, where it would mostly measure dragging a bound molecule from another cation to a crowded bond."}, "a typical energy of reaction": {"r²SCAN": 2.2, "rev-vdW-DF2": 1.93, "PBE0-D3(BJ)": 1.84, "note": "It's over 2 bonds. M and X stay bonded at 1 of them."}}, "methods_agree_on": {"the sign of the lowest energy of reaction": true, "the sign of a typical energy of reaction": true, "the order of the bonds' tops": true, "the order of their energies of reaction": true}, "bonds": [{"cell": 1, "atoms_M_and_X": [28, 42], "chosen_for": "being typical", "outcome": "The path has one saddle. The barrier counts from another minimum of the molecule's, which lies 0.03 eV under the path's start. With the rest of the film held, the reacting atoms have no unstable vibration at the top, so their softest stands in for it, and any rate is rougher.", "over_the_free_gas_and_the_bare_film_eV": {"before the top": {"r²SCAN+rVV10": -0.16, "r²SCAN": 0.15, "rev-vdW-DF2": -0.04, "PBE0-D3(BJ)": -0.2}, "top": {"r²SCAN+rVV10": 2.67, "r²SCAN": 3.0, "rev-vdW-DF2": 2.6, "PBE0-D3(BJ)": 2.72}, "products": {"r²SCAN+rVV10": 1.47, "r²SCAN": 1.8, "rev-vdW-DF2": 1.52, "PBE0-D3(BJ)": 1.46}}, "barrier_eV": {"r²SCAN+rVV10": 2.83, "r²SCAN": 2.85, "rev-vdW-DF2": 2.64, "PBE0-D3(BJ)": 2.92}, "r²SCAN+rVV10": {"zero-point_energies_to_add_eV": {"before the top": 0.15, "top": 0.08, "products": 0.13}, "bare_film": {"M's_neighbours_Å": "O 1.69, O 1.75, O 1.76, O 1.80", "X's_neighbours_Å": "Si 1.64, Al 1.80, Al 1.96", "angles_at_X_from_M_degrees": [92, 138], "distances_Å": {"M–X": 1.8}, "Bader_charges": {"M": 2.49, "X": -1.67}, "gap_at_Γ_eV": {"r²SCAN+rVV10": 4.53, "PBE0-D3(BJ)": 6.51}}, "before the top": {"distances_Å": {"M–X": 1.88, "M–Y": 2.09, "Y–H": 1.03, "X–H": 2.57}, "Bader_charges": {"M": 2.51, "X": -1.66, "Y": -1.42, "H": 0.46}, "Y's_neighbours_Å": "H 1.02, H 1.03, H 1.03, Al 2.09", "other_bonds_changed": {"made": {"Al–O": 1}, "parted": {"Al–O": 1}}, "gap_at_Γ_eV": {"r²SCAN+rVV10": 4.54, "PBE0-D3(BJ)": 6.51}}, "top": {"distances_Å": {"M–X": 2.91, "M–Y": 1.91, "Y–H": 1.53, "X–H": 1.0}, "Bader_charges": {"M": 2.48, "X": -1.48, "Y": -1.65, "H": 0.59}, "other_bonds_changed": {"made": {"Al–N(Y)": 1, "Al–O": 1}, "parted": {"Al–O(X)": 1, "Al–O": 1}}, "gap_at_Γ_eV": {"r²SCAN+rVV10": 4.49, "PBE0-D3(BJ)": 6.46}}, "products": {"distances_Å": {"M–X": 2.48, "M–Y": 1.91, "Y–H": 3.38, "X–H": 0.99}, "Bader_charges": {"M": 2.48, "X": -1.54, "Y": -1.65, "H": 0.66}, "Y's_neighbours_Å": "H 1.02, H 1.02, Al 1.91, Al 2.04", "other_bonds_changed": {"made": {"Al–N(Y)": 1}, "parted": {"Al–O": 1}}, "gap_at_Γ_eV": {"r²SCAN+rVV10": 4.38, "PBE0-D3(BJ)": 6.34}}, "atoms_about_M_at_the_top_Å": "Al(M) 0.00 0.00 0.00; O -1.01 1.37 -0.02; O -0.04 -1.74 -0.12; O 1.39 -0.01 -1.16; N(Y) 0.00 0.17 1.90; H(H) 1.20 1.04 1.53; H -0.96 0.02 2.23; H 0.56 -0.41 2.53; Al 1.27 -1.90 -1.33; Al -0.46 2.35 1.56; O(X) 2.04 1.56 1.37; Si 2.93 0.96 2.60; O -2.38 -0.82 3.20; O 3.42 -0.57 2.16; O 0.15 2.69 3.26; O 2.04 0.70 3.98; O 4.24 2.40 -0.32; O 3.98 2.13 2.94", "rates": {"25 °C": {"log10_prefactor_per_s": 13.8, "log10_rate_once_there_per_s": -34.1, "log10_rate_at_1_bar_per_s": -41.8, "its_range_over_the_methods": [-47.4, -40.5], "free_energy_of_reaction_eV": 2.07}, "400 °C": {"log10_prefactor_per_s": 13.3, "log10_rate_once_there_per_s": -7.9, "log10_rate_at_1_bar_per_s": -16.1, "its_range_over_the_methods": [-18.6, -15.6], "free_energy_of_reaction_eV": 2.73}, "900 °C": {"log10_prefactor_per_s": 13.1, "log10_rate_once_there_per_s": 0.9, "log10_rate_at_1_bar_per_s": -7.3, "its_range_over_the_methods": [-8.7, -6.9], "free_energy_of_reaction_eV": 3.57}}}}, {"cell": 2, "atoms_M_and_X": [9, 37], "chosen_for": "being typical", "outcome": "The path has one saddle. The molecule rests on another atom than M, and the barrier includes its move from there, where it may split more easily. M and X stay bonded in the products.", "over_the_free_gas_and_the_bare_film_eV": {"before the top": {"r²SCAN+rVV10": 2.01, "r²SCAN": 2.29, "rev-vdW-DF2": 2.19, "PBE0-D3(BJ)": 1.93}, "top": {"r²SCAN+rVV10": 2.88, "r²SCAN": 3.17, "rev-vdW-DF2": 3.0, "PBE0-D3(BJ)": 2.81}, "products": {"r²SCAN+rVV10": 2.3, "r²SCAN": 2.6, "rev-vdW-DF2": 2.33, "PBE0-D3(BJ)": 2.22}}, "barrier_eV": {"r²SCAN+rVV10": 0.87, "r²SCAN": 0.88, "rev-vdW-DF2": 0.81, "PBE0-D3(BJ)": 0.88}, "r²SCAN+rVV10": {"zero-point_energies_to_add_eV": {"before the top": 0.24, "top": 0.09, "products": 0.17}, "top's_imaginary_wavenumber_with_the_rest_of_the_film_held_per_cm": 650, "bare_film": {"M's_neighbours_Å": "O 1.73, O 1.75, O 1.79, O 1.80", "X's_neighbours_Å": "Al 1.80, Al 1.83, Al 1.86", "angles_at_X_from_M_degrees": [123, 127], "distances_Å": {"M–X": 1.8}, "Bader_charges": {"M": 2.5, "X": -1.66}, "gap_at_Γ_eV": {"r²SCAN+rVV10": 4.51, "PBE0-D3(BJ)": 6.47}}, "before the top": {"distances_Å": {"M–X": 1.82, "M–Y": 2.6, "Y–H": 1.02, "X–H": 1.65}, "Bader_charges": {"M": 2.5, "X": -1.65, "Y": -1.49, "H": 0.45}, "Y's_neighbours_Å": "H 1.01, H 1.02, H 1.03, Al 1.88", "other_bonds_changed": {"made": {"Al–N(Y)": 1}}, "gap_at_Γ_eV": {"r²SCAN+rVV10": 4.59, "PBE0-D3(BJ)": 6.55}}, "top": {"distances_Å": {"M–X": 1.99, "M–Y": 2.06, "Y–H": 1.49, "X–H": 1.06}, "Bader_charges": {"M": 2.51, "X": -1.58, "Y": -1.67, "H": 0.63}, "other_bonds_changed": {"made": {"Al–N(Y)": 1}}, "gap_at_Γ_eV": {"r²SCAN+rVV10": 4.57, "PBE0-D3(BJ)": 6.54}}, "products": {"distances_Å": {"M–X": 1.98, "M–Y": 1.94, "Y–H": 2.62, "X–H": 1.01}, "Bader_charges": {"M": 2.51, "X": -1.57, "Y": -1.7, "H": 0.66}, "Y's_neighbours_Å": "H 1.02, H 1.03, Al 1.91, Al 1.94", "other_bonds_changed": {"made": {"Al–N(Y)": 1}}, "gap_at_Γ_eV": {"r²SCAN+rVV10": 4.53, "PBE0-D3(BJ)": 6.47}}, "atoms_about_M_at_the_top_Å": "Al(M) 0.00 0.00 0.00; O -1.45 -0.93 -0.14; O 0.67 1.58 -0.40; O 0.08 0.24 1.77; H(H) 1.56 -0.81 -0.86; O(X) 1.52 -1.28 0.09; N(Y) 0.53 -0.58 -1.91; H 0.01 0.26 -2.20; H -0.09 -1.36 -2.09; Si 2.20 1.86 -0.05; O -0.84 1.39 -2.84; Al 1.34 -3.04 -0.69; O 3.22 0.86 -0.74; Al 2.54 -1.78 1.52; O 2.15 -0.85 2.99; Al 1.84 -0.89 -3.26; O 2.08 0.94 -3.25; O 1.82 -2.54 -2.47; O 1.90 -3.37 1.04; O -1.16 -1.08 -3.88; O 4.16 -1.69 1.16", "rates": {"25 °C": {"log10_prefactor_per_s": 15.3, "log10_rate_once_there_per_s": 0.6, "log10_rate_at_1_bar_per_s": -45.6, "its_range_over_the_methods": [-50.5, -44.3], "free_energy_of_reaction_eV": 2.94}, "400 °C": {"log10_prefactor_per_s": 14.2, "log10_rate_once_there_per_s": 7.7, "log10_rate_at_1_bar_per_s": -18.0, "its_range_over_the_methods": [-20.2, -17.5], "free_energy_of_reaction_eV": 3.64}, "900 °C": {"log10_prefactor_per_s": 13.9, "log10_rate_once_there_per_s": 10.2, "log10_rate_at_1_bar_per_s": -8.5, "its_range_over_the_methods": [-9.8, -8.2], "free_energy_of_reaction_eV": 4.54}}}}, {"cell": 2, "atoms_M_and_X": [22, 91], "chosen_for": "being typical", "no_result": "r²SCAN+rVV10 gave no result here. Other bonds reacted."}, {"cell": 2, "atoms_M_and_X": [26, 95], "chosen_for": "a low top", "outcome": "The path has one saddle. The molecule rests on another atom than M, and the barrier includes its move from there, where it may split more easily. M and X stay bonded in the products.", "over_the_free_gas_and_the_bare_film_eV": {"before the top": {"r²SCAN+rVV10": -0.92, "r²SCAN": -0.63, "rev-vdW-DF2": -0.75, "PBE0-D3(BJ)": -0.89}, "top": {"r²SCAN+rVV10": -0.17, "r²SCAN": 0.12, "rev-vdW-DF2": 0.02, "PBE0-D3(BJ)": -0.14}, "products": {"r²SCAN+rVV10": -0.96, "r²SCAN": -0.67, "rev-vdW-DF2": -0.66, "PBE0-D3(BJ)": -0.98}}, "barrier_eV": {"r²SCAN+rVV10": 0.75, "r²SCAN": 0.75, "rev-vdW-DF2": 0.77, "PBE0-D3(BJ)": 0.75}, "r²SCAN+rVV10": {"zero-point_energies_to_add_eV": {"before the top": 0.17, "top": 0.0, "products": 0.13}, "top's_imaginary_wavenumber_with_the_rest_of_the_film_held_per_cm": 694, "bare_film": {"M's_neighbours_Å": "O 1.70, O 1.73, O 1.75, O 1.80", "X's_neighbours_Å": "Al 1.70, Al 1.72", "angles_at_X_from_M_degrees": [126], "distances_Å": {"M–X": 1.7}, "Bader_charges": {"M": 2.48, "X": -1.62}, "gap_at_Γ_eV": {"r²SCAN+rVV10": 4.51, "PBE0-D3(BJ)": 6.47}}, "before the top": {"distances_Å": {"M–X": 1.72, "M–Y": 3.16, "Y–H": 1.03, "X–H": 1.85}, "Bader_charges": {"M": 2.48, "X": -1.61, "Y": -1.43, "H": 0.48}, "Y's_neighbours_Å": "H 1.02, H 1.03, H 1.03, Al 2.04", "other_bonds_changed": {"made": {"Al–N(Y)": 1}}, "gap_at_Γ_eV": {"r²SCAN+rVV10": 4.66, "PBE0-D3(BJ)": 6.6}}, "top": {"distances_Å": {"M–X": 1.79, "M–Y": 2.48, "Y–H": 1.4, "X–H": 1.12}, "Bader_charges": {"M": 2.5, "X": -1.55, "Y": -1.58, "H": 0.6}, "other_bonds_changed": {"made": {"Al–N(Y)": 1}}, "gap_at_Γ_eV": {"r²SCAN+rVV10": 4.64, "PBE0-D3(BJ)": 6.52}}, "products": {"distances_Å": {"M–X": 1.9, "M–Y": 1.97, "Y–H": 2.55, "X–H": 0.97}, "Bader_charges": {"M": 2.51, "X": -1.52, "Y": -1.63, "H": 0.66}, "Y's_neighbours_Å": "H 1.03, H 1.03, Al 1.97, Al 2.01", "other_bonds_changed": {"made": {"Al–N(Y)": 1}, "parted": {"Al–O": 1}}, "gap_at_Γ_eV": {"r²SCAN+rVV10": 4.69, "PBE0-D3(BJ)": 6.64}}, "rates": {"25 °C": {"log10_prefactor_per_s": 15.6, "log10_rate_once_there_per_s": 2.8, "log10_rate_at_1_bar_per_s": 2.8, "its_range_over_the_methods": [2.5, 2.9], "free_energy_of_reaction_eV": -0.36}, "400 °C": {"log10_prefactor_per_s": 14.2, "log10_rate_once_there_per_s": 8.6, "log10_rate_at_1_bar_per_s": 5.8, "its_range_over_the_methods": [3.6, 5.8], "free_energy_of_reaction_eV": 0.3}, "900 °C": {"log10_prefactor_per_s": 13.9, "log10_rate_once_there_per_s": 10.6, "log10_rate_at_1_bar_per_s": 5.4, "its_range_over_the_methods": [4.2, 5.4], "free_energy_of_reaction_eV": 1.13}}}}, {"cell": 3, "atoms_M_and_X": [2, 96], "chosen_for": "a low top and low products", "outcome": "The path has one saddle. The molecule rests on another atom than M, and the barrier includes its move from there, where it may split more easily. The products' lowest form is 0.13 eV under the path's own end. M and X stay bonded in the products.", "over_the_free_gas_and_the_bare_film_eV": {"before the top": {"r²SCAN+rVV10": -1.8, "r²SCAN": -1.53, "rev-vdW-DF2": -1.68, "PBE0-D3(BJ)": -1.8}, "top": {"r²SCAN+rVV10": -0.39, "r²SCAN": -0.12, "rev-vdW-DF2": -0.28, "PBE0-D3(BJ)": -0.44}, "products": {"r²SCAN+rVV10": -1.21, "r²SCAN": -0.94, "rev-vdW-DF2": -1.05, "PBE0-D3(BJ)": -1.28}}, "barrier_eV": {"r²SCAN+rVV10": 1.41, "r²SCAN": 1.41, "rev-vdW-DF2": 1.4, "PBE0-D3(BJ)": 1.36}, "r²SCAN+rVV10": {"zero-point_energies_to_add_eV": {"before the top": 0.15, "top": 0.07, "products": 0.13}, "top's_imaginary_wavenumber_with_the_rest_of_the_film_held_per_cm": 84, "bare_film": {"M's_neighbours_Å": "O 1.72, O 1.75, O 1.86, O 1.93", "X's_neighbours_Å": "Al 1.72, Al 1.75", "angles_at_X_from_M_degrees": [169], "distances_Å": {"M–X": 1.72}, "Bader_charges": {"M": 2.5, "X": -1.63}, "gap_at_Γ_eV": {"r²SCAN+rVV10": 4.63, "PBE0-D3(BJ)": 6.62}}, "before the top": {"distances_Å": {"M–X": 1.74, "M–Y": 3.35, "Y–H": 1.03, "X–H": 2.45}, "Bader_charges": {"M": 2.5, "X": -1.63, "Y": -1.39, "H": 0.44}, "Y's_neighbours_Å": "H 1.02, H 1.03, H 1.04, Al 2.01", "other_bonds_changed": {"made": {"Al–N(Y)": 1}}, "gap_at_Γ_eV": {"r²SCAN+rVV10": 4.66, "PBE0-D3(BJ)": 6.64}}, "top": {"distances_Å": {"M–X": 1.88, "M–Y": 2.46, "Y–H": 1.83, "X–H": 1.02}, "Bader_charges": {"M": 2.51, "X": -1.52, "Y": -1.58, "H": 0.62}, "other_bonds_changed": {"made": {"Al–N(Y)": 1}}, "gap_at_Γ_eV": {"r²SCAN+rVV10": 4.56, "PBE0-D3(BJ)": 6.45}}, "products": {"distances_Å": {"M–X": 1.86, "M–Y": 1.91, "Y–H": 3.86, "X–H": 0.99}, "Bader_charges": {"M": 2.48, "X": -1.52, "Y": -1.68, "H": 0.66}, "Y's_neighbours_Å": "H 1.03, H 1.03, Al 1.91, Al 2.00", "other_bonds_changed": {"made": {"Al–N(Y)": 1, "Al–O": 1}, "parted": {"Al(M)–O": 1}}, "gap_at_Γ_eV": {"r²SCAN+rVV10": 4.48, "PBE0-D3(BJ)": 6.48}}, "atoms_about_M_at_the_top_Å": "Al(M) 0.00 0.00 0.00; O 1.11 -0.53 1.22; O -0.24 -0.65 -1.63; O(X) -0.31 1.85 0.06; O -1.44 -1.20 0.65; H(H) 0.55 1.91 -0.47; N(Y) 1.66 0.94 -1.55; Al 1.56 -0.81 -2.36; H 1.33 1.64 -2.23; H 2.59 1.27 -1.29; O 2.59 -1.55 -1.03; Al -1.24 3.49 -0.03; O -2.61 2.82 -0.92; O 0.96 -0.43 -4.11; O -0.02 4.52 0.93; O 3.96 2.43 -0.80", "rates": {"25 °C": {"log10_prefactor_per_s": 13.9, "log10_rate_once_there_per_s": -9.9, "log10_rate_at_1_bar_per_s": -9.9, "its_range_over_the_methods": [-9.9, -9.1], "free_energy_of_reaction_eV": -0.61}, "400 °C": {"log10_prefactor_per_s": 13.2, "log10_rate_once_there_per_s": 2.7, "log10_rate_at_1_bar_per_s": 2.7, "its_range_over_the_methods": [2.7, 3.1], "free_energy_of_reaction_eV": 0.05}, "900 °C": {"log10_prefactor_per_s": 13.1, "log10_rate_once_there_per_s": 7.0, "log10_rate_at_1_bar_per_s": 6.0, "its_range_over_the_methods": [4.8, 6.2], "free_energy_of_reaction_eV": 0.88}}}}, {"cell": 3, "atoms_M_and_X": [22, 62], "chosen_for": "being typical", "no_result": "r²SCAN+rVV10 gave no result here. The products fell back."}], "run_times": ["r²SCAN+rVV10 relaxation of the film alone, in VASP, 3 runs (112 atoms): 148 to 223 s each on 16 vCPUs (AMD EPYC).", "a search for the reaction's paths with the learned potential PET-MAD and D3(BJ), 3 runs (116 atoms): 4,018 to 8,906 s each on 8 vCPUs (AMD EPYC, Intel Xeon).", "r²SCAN+rVV10 search for the saddle and its two sides, in VASP, with the learned potential PET-MAD choosing the steps, 6 runs (116 atoms): 832 to 11,717 s each on 16 vCPUs (AMD EPYC, Intel Xeon).", "r²SCAN+rVV10 relaxation of the products, in VASP, with the learned potential PET-MAD choosing the steps, 6 runs (116 atoms): 133 to 307 s each on 16 vCPUs (AMD EPYC, Intel Xeon).", "single points in r²SCAN+rVV10, then rev-vdW-DF2, then r²SCAN, then PBE0-D3(BJ), in VASP, 16 runs (4 to 116 atoms): 165 to 1,967 s each on 16 vCPUs (AMD EPYC, Intel Xeon).", "r²SCAN+rVV10 vibrations of the reacting atoms, by finite differences, in VASP, 16 runs (112 to 116 atoms): 491 to 2,184 s each on 16 vCPUs (AMD EPYC, Intel Xeon).", "r²SCAN+rVV10 single points with no spin, opposed spins and as a triplet, in VASP, 8 runs (116 atoms): 474 to 2,204 s each on 16 vCPUs (AMD EPYC).", "r²SCAN+rVV10 relaxation of the film once the gas is taken out, in VASP, with the learned potential PET-MAD choosing the steps, 4 runs (112 atoms): 358 to 466 s each on 16 vCPUs (AMD EPYC, Intel Xeon).", "r²SCAN+rVV10 relaxation and vibrations of the free gas, in VASP (4 atoms): 650 s on 16 vCPUs (Intel Xeon)."]}